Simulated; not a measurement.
{"material": "amorphous Sm₀.₉Ta₀.₁O₁.₆ on GaN", "family": "amorphous insulators on GaN and silicon carbide", "design": {"channel": "GaN", "host": "Sm", "guest": "Ta", "share": 0.1, "nitrogen": 0}, "what": "one periodic stack of amorphous Sm₀.₉Ta₀.₁O₁.₆ and GaN(0001), with two interfaces", "formula": "Ga120Sm36Ta4H18N120O73", "method": "Quenched from the melt with the learned potential PET-MAD, and partly relaxed in r²SCAN (our DFT code) with the channel's inner planes held. The barriers use this stack's line-up, HSE06 edges for the channel, and dielectric-dependent PBE0 edges for the vibrating glass. The channel is two mirrored halves, whose backs are capped with hydrogen and face each other across a gap.", "check_against_measurements": {"summary": "Barriers for holes were compared with 18 photoemission values from three groups, mostly of simple oxides on GaN. A change of insulator within one group's values was 0.63 eV off, against 1.03 eV for predicting no change, but among the metal oxides alone it was hardly better than predicting no change. Barriers for electrons failed the same check (1.6 eV off, no better than no change), and oxynitrides, the interface's own dipole and the other properties are unchecked.", "properties": {"barrier for holes": {"bar": "missed, with an error in a change of 0.63 eV, where 0.5 was allowed and predicting no change gives 1.03", "least_change_taken_as_resolved": "0.65 eV"}}, "failed": {"barrier for electrons": "an error in a change of 1.63 eV, against a bar of 0.50 and 1.60 for predicting no change"}}, "known_limit": "Against 12 measured cases on GaN and SiC, ten of this method's conduction edges were within about 0.8 eV, as often high as low. MgO's was about 3 eV too low, and that of an oxide of Al and Ti 1.5 eV too high. So a change in the barrier for electrons between insulators was no better than predicting none. Where our DFT code holds a lanthanide's 4f shell in the core, it uses pslibrary's PAW files with an added f projector. That projector was set by agreement with VASP, so a repeat in VASP isn't wholly independent.", "caveats": ["The learned potential treated Sm as Y. DFT has Sm with its 4f shell in the core, so the edges leave out any 4f levels.", "By our own rule, a cell is partly crystallised if its cations' strongest Bragg peak is over half a perfect crystal's. Glassy ones have 0.15 to 0.4 of it, and some lie between.", "The hybrid's gaps of these glasses can miss those of real films by about 2 eV either way. Silica's is 9.9 eV against a measured 8.9 (Afanas'ev and Stesmans, 2000), and MgO's barriers on GaN are 2.3 eV for holes and 0.1 for electrons, against a measured 1.2 and 2.8 (Supardan and colleagues, 2019)."], "quench_ps": 13.8, "partly_crystallised": false, "strongest_bragg_peak_of_the_cations": 0.259, "barriers_ev": {"electrons": 0.845, "holes": 1.357}, "r2scan_gap_at_one_k_point_ev": 2.227, "largest_force_left_ev_angstrom": 0.72, "structure_from_learned_potential": {"lattice_angstrom": [[9.567, 5.524, 0.0], [-9.567, 5.524, 0.0], [0.0, 0.0, 46.75]], "sites_fractional": [["Ga", 0.0034, 0.4998, 0.6025], ["Ga", 0.1684, 0.8368, 0.601], ["Ga", 0.0064, 0.0055, 0.5983], ["Ga", 0.1709, 0.3388, 0.6017], ["Ga", 0.3394, 0.6712, 0.603], ["Ga", 0.3343, 0.1732, 0.6005], ["Ga", 0.5023, 0.4997, 0.6005], ["Ga", 0.6833, 0.8296, 0.5994], ["Ga", 0.5033, 0.0027, 0.5983], ["Ga", 0.6694, 0.3292, 0.6003], ["Ga", 0.835, 0.6592, 0.599], ["Ga", 0.8311, 0.1581, 0.6011], ["N", 0.171, 0.6687, 0.5884], ["N", 0.3339, 0.0031, 0.5867], ["N", 0.1714, 0.1744, 0.5857], ["N", 0.3373, 0.5051, 0.5874], ["N", 0.5089, 0.8332, 0.5882], ["N", 0.5041, 0.3341, 0.5868], ["N", 0.6692, 0.6599, 0.5854], ["N", 0.8386, 0.0003, 0.585], ["N", 0.6699, 0.1659, 0.5855], ["N", 0.8377, 0.4947, 0.5862], ["N", 0.0011, 0.8323, 0.5866], ["N", 0.0, 0.3313, 0.5882], ["Ga", 0.1671, 0.6666, 0.5457], ["Ga", 0.333, 0.0006, 0.5448], ["Ga", 0.1677, 0.1684, 0.5445], ["Ga", 0.3337, 0.5008, 0.5454], ["Ga", 0.5009, 0.8324, 0.5454], ["Ga", 0.5007, 0.3335, 0.545], ["Ga", 0.6668, 0.6655, 0.5442], ["Ga", 0.8338, 0.0006, 0.5441], ["Ga", 0.6677, 0.1672, 0.5444], ["Ga", 0.8341, 0.4988, 0.5448], ["Ga", 0.0002, 0.8331, 0.5447], ["Ga", 1.0, 0.333, 0.5458], ["N", 0.0, 0.5, 0.5309], ["N", 0.1667, 0.8333, 0.5309], ["N", 0.0, 0.0, 0.5309], ["N", 0.1667, 0.3333, 0.5309], ["N", 0.3333, 0.6667, 0.5309], ["N", 0.3333, 0.1667, 0.5309], ["N", 0.5, 0.5, 0.5309], ["N", 0.6667, 0.8333, 0.5309], ["N", 0.5, 0.0, 0.5309], ["N", 0.6667, 0.3333, 0.5309], ["N", 0.8333, 0.6667, 0.5309], ["N", 0.8333, 0.1667, 0.5309], ["Ga", 0.0, 0.5, 0.4891], ["Ga", 0.1667, 0.8333, 0.4891], ["Ga", 0.0, 0.0, 0.4891], ["Ga", 0.1667, 0.3333, 0.4891], ["Ga", 0.3333, 0.6667, 0.4891], ["Ga", 0.3333, 0.1667, 0.4891], ["Ga", 0.5, 0.5, 0.4891], ["Ga", 0.6667, 0.8333, 0.4891], ["Ga", 0.5, 0.0, 0.4891], ["Ga", 0.6667, 0.3333, 0.4891], ["Ga", 0.8333, 0.6667, 0.4891], ["Ga", 0.8333, 0.1667, 0.4891], ["N", 0.1667, 0.6667, 0.4754], ["N", 0.3333, 1.0, 0.4754], ["N", 0.1667, 0.1667, 0.4754], ["N", 0.3333, 0.5, 0.4754], ["N", 0.5, 0.8333, 0.4754], ["N", 0.5, 0.3333, 0.4754], ["N", 0.6667, 0.6667, 0.4754], ["N", 0.8333, 1.0, 0.4754], ["N", 0.6667, 0.1667, 0.4754], ["N", 0.8333, 0.5, 0.4754], ["N", 0.0, 0.8333, 0.4754], ["N", 1.0, 0.3333, 0.4754], ["Ga", 0.1667, 0.6667, 0.4335], ["Ga", 0.3333, 1.0, 0.4335], ["Ga", 0.1667, 0.1667, 0.4335], ["Ga", 0.3333, 0.5, 0.4335], ["Ga", 0.5, 0.8333, 0.4335], ["Ga", 0.5, 0.3333, 0.4335], ["Ga", 0.6667, 0.6667, 0.4335], ["Ga", 0.8333, 1.0, 0.4335], ["Ga", 0.6667, 0.1667, 0.4335], ["Ga", 0.8333, 0.5, 0.4335], ["Ga", 0.0, 0.8333, 0.4335], ["Ga", 1.0, 0.3333, 0.4335], ["N", 0.0, 0.5, 0.4198], ["N", 0.1667, 0.8333, 0.4198], ["N", 0.0, 0.0, 0.4198], ["N", 0.1667, 0.3333, 0.4198], ["N", 0.3333, 0.6667, 0.4198], ["N", 0.3333, 0.1667, 0.4198], ["N", 0.5, 0.5, 0.4198], ["N", 0.6667, 0.8333, 0.4198], ["N", 0.5, 0.0, 0.4198], ["N", 0.6667, 0.3333, 0.4198], ["N", 0.8333, 0.6667, 0.4198], ["N", 0.8333, 0.1667, 0.4198], ["Ga", 0.0, 0.5, 0.3779], ["Ga", 0.1667, 0.8333, 0.3779], ["Ga", 0.0, 0.0, 0.3779], ["Ga", 0.1667, 0.3333, 0.3779], ["Ga", 0.3333, 0.6667, 0.3779], ["Ga", 0.3333, 0.1667, 0.3779], ["Ga", 0.5, 0.5, 0.3779], ["Ga", 0.6667, 0.8333, 0.3779], ["Ga", 0.5, 0.0, 0.3779], ["Ga", 0.6667, 0.3333, 0.3779], ["Ga", 0.8333, 0.6667, 0.3779], ["Ga", 0.8333, 0.1667, 0.3779], ["N", 0.1667, 0.6667, 0.3643], ["N", 0.3333, 1.0, 0.3643], ["N", 0.1667, 0.1667, 0.3643], ["N", 0.3333, 0.5, 0.3643], ["N", 0.5, 0.8333, 0.3643], ["N", 0.5, 0.3333, 0.3643], ["N", 0.6667, 0.6667, 0.3643], ["N", 0.8333, 1.0, 0.3643], ["N", 0.6667, 0.1667, 0.3643], ["N", 0.8333, 0.5, 0.3643], ["N", 0.0, 0.8333, 0.3643], ["N", 1.0, 0.3333, 0.3643], ["H", 0.3333, 1.0, 0.3424], ["H", 0.1667, 0.1667, 0.3424], ["H", 0.3333, 0.5, 0.3424], ["H", 0.5, 0.8333, 0.3424], ["H", 0.6667, 0.6667, 0.3424], ["H", 0.6667, 0.1667, 0.3424], ["H", 0.8333, 0.5, 0.3424], ["H", 0.0, 0.8333, 0.3424], ["H", 1.0, 0.3333, 0.3424], ["Ga", 0.9985, 0.5002, 0.9942], ["Ga", 0.1622, 0.8305, 0.9985], ["Ga", 0.0017, 0.9979, 0.9995], ["Ga", 0.1679, 0.3316, 0.9999], ["Ga", 0.3299, 0.6639, 0.9987], ["Ga", 0.3322, 0.1653, 0.0068], ["Ga", 0.4974, 0.5005, 0.9991], ["Ga", 0.6656, 0.832, 0.0073], ["Ga", 0.503, 0.9989, 0.0014], ["Ga", 0.6674, 0.3328, 0.9989], ["Ga", 0.8322, 0.6669, 0.0001], ["Ga", 0.8339, 0.1667, 0.9975], ["N", 0.1639, 0.665, 0.0124], ["N", 0.3324, 0.9974, 0.0136], ["N", 0.165, 0.1639, 0.015], ["N", 0.3325, 0.4999, 0.0138], ["N", 0.4968, 0.8287, 0.0149], ["N", 0.5001, 0.3339, 0.0135], ["N", 0.6643, 0.6642, 0.0146], ["N", 0.8342, 0.0004, 0.0134], ["N", 0.6693, 0.1681, 0.0136], ["N", 0.8328, 0.4995, 0.0125], ["N", 0.9989, 0.832, 0.014], ["N", 0.9998, 0.3339, 0.0119], ["Ga", 0.1653, 0.6654, 0.0542], ["Ga", 0.3325, 0.9978, 0.0561], ["Ga", 0.1651, 0.1668, 0.0565], ["Ga", 0.3332, 0.5004, 0.0552], ["Ga", 0.4977, 0.8319, 0.0566], ["Ga", 0.5021, 0.3351, 0.0559], ["Ga", 0.6667, 0.6648, 0.0564], ["Ga", 0.8352, 0.0024, 0.0559], ["Ga", 0.6682, 0.1678, 0.0552], ["Ga", 0.8349, 0.5001, 0.0544], ["Ga", 0.0002, 0.8331, 0.0553], ["Ga", 0.9998, 0.3348, 0.054], ["N", 0.0, 0.5, 0.0692], ["N", 0.1667, 0.8333, 0.0692], ["N", 0.0, 0.0, 0.0692], ["N", 0.1667, 0.3333, 0.0692], ["N", 0.3333, 0.6667, 0.0692], ["N", 0.3333, 0.1667, 0.0692], ["N", 0.5, 0.5, 0.0692], ["N", 0.6667, 0.8333, 0.0692], ["N", 0.5, 0.0, 0.0692], ["N", 0.6667, 0.3333, 0.0692], ["N", 0.8333, 0.6667, 0.0692], ["N", 0.8333, 0.1667, 0.0692], ["Ga", 0.0, 0.5, 0.1111], ["Ga", 0.1667, 0.8333, 0.1111], ["Ga", 0.0, 0.0, 0.1111], ["Ga", 0.1667, 0.3333, 0.1111], ["Ga", 0.3333, 0.6667, 0.1111], ["Ga", 0.3333, 0.1667, 0.1111], ["Ga", 0.5, 0.5, 0.1111], ["Ga", 0.6667, 0.8333, 0.1111], ["Ga", 0.5, 0.0, 0.1111], ["Ga", 0.6667, 0.3333, 0.1111], ["Ga", 0.8333, 0.6667, 0.1111], ["Ga", 0.8333, 0.1667, 0.1111], ["N", 0.1667, 0.6667, 0.1248], ["N", 0.3333, 1.0, 0.1248], ["N", 0.1667, 0.1667, 0.1248], ["N", 0.3333, 0.5, 0.1248], ["N", 0.5, 0.8333, 0.1248], ["N", 0.5, 0.3333, 0.1248], ["N", 0.6667, 0.6667, 0.1248], ["N", 0.8333, 1.0, 0.1248], ["N", 0.6667, 0.1667, 0.1248], ["N", 0.8333, 0.5, 0.1248], ["N", 0.0, 0.8333, 0.1248], ["N", 1.0, 0.3333, 0.1248], ["Ga", 0.1667, 0.6667, 0.1667], ["Ga", 0.3333, 1.0, 0.1667], ["Ga", 0.1667, 0.1667, 0.1667], ["Ga", 0.3333, 0.5, 0.1667], ["Ga", 0.5, 0.8333, 0.1667], ["Ga", 0.5, 0.3333, 0.1667], ["Ga", 0.6667, 0.6667, 0.1667], ["Ga", 0.8333, 1.0, 0.1667], ["Ga", 0.6667, 0.1667, 0.1667], ["Ga", 0.8333, 0.5, 0.1667], ["Ga", 0.0, 0.8333, 0.1667], ["Ga", 1.0, 0.3333, 0.1667], ["N", 0.0, 0.5, 0.1804], ["N", 0.1667, 0.8333, 0.1804], ["N", 0.0, 0.0, 0.1804], ["N", 0.1667, 0.3333, 0.1804], ["N", 0.3333, 0.6667, 0.1804], ["N", 0.3333, 0.1667, 0.1804], ["N", 0.5, 0.5, 0.1804], ["N", 0.6667, 0.8333, 0.1804], ["N", 0.5, 0.0, 0.1804], ["N", 0.6667, 0.3333, 0.1804], ["N", 0.8333, 0.6667, 0.1804], ["N", 0.8333, 0.1667, 0.1804], ["Ga", 0.0, 0.5, 0.2222], ["Ga", 0.1667, 0.8333, 0.2222], ["Ga", 0.0, 0.0, 0.2222], ["Ga", 0.1667, 0.3333, 0.2222], ["Ga", 0.3333, 0.6667, 0.2222], ["Ga", 0.3333, 0.1667, 0.2222], ["Ga", 0.5, 0.5, 0.2222], ["Ga", 0.6667, 0.8333, 0.2222], ["Ga", 0.5, 0.0, 0.2222], ["Ga", 0.6667, 0.3333, 0.2222], ["Ga", 0.8333, 0.6667, 0.2222], ["Ga", 0.8333, 0.1667, 0.2222], ["N", 0.1667, 0.6667, 0.2359], ["N", 0.3333, 1.0, 0.2359], ["N", 0.1667, 0.1667, 0.2359], ["N", 0.3333, 0.5, 0.2359], ["N", 0.5, 0.8333, 0.2359], ["N", 0.5, 0.3333, 0.2359], ["N", 0.6667, 0.6667, 0.2359], ["N", 0.8333, 1.0, 0.2359], ["N", 0.6667, 0.1667, 0.2359], ["N", 0.8333, 0.5, 0.2359], ["N", 0.0, 0.8333, 0.2359], ["N", 1.0, 0.3333, 0.2359], ["H", 0.3333, 1.0, 0.2577], ["H", 0.1667, 0.1667, 0.2577], ["H", 0.3333, 0.5, 0.2577], ["H", 0.5, 0.8333, 0.2577], ["H", 0.6667, 0.6667, 0.2577], ["H", 0.6667, 0.1667, 0.2577], ["H", 0.8333, 0.5, 0.2577], ["H", 0.0, 0.8333, 0.2577], ["H", 1.0, 0.3333, 0.2577], ["O", 0.5071, 0.5106, 0.9604], ["O", 0.646, 0.165, 0.8181], ["Sm", 0.0006, 0.4917, 0.9102], ["Sm", 0.8999, 0.9213, 0.7698], ["O", 0.939, 0.2556, 0.6999], ["O", 0.7423, 0.6196, 0.7484], ["Sm", 0.3531, 0.0309, 0.6615], ["Ta", 0.633, 0.659, 0.7202], ["Sm", 0.3755, 0.8905, 0.8653], ["Sm", 0.844, 0.3113, 0.6633], ["Sm", 0.0164, 0.1743, 0.9343], ["O", 0.5064, 0.8059, 0.8522], ["Sm", 0.0807, 0.394, 0.7348], ["O", 0.7616, 0.41, 0.6991], ["O", 0.7545, 0.9772, 0.7899], ["O", 0.8314, 0.1534, 0.9582], ["O", 0.9886, 0.5053, 0.9557], ["O", 0.1713, 0.1338, 0.8986], ["O", 0.3433, 0.3341, 0.8355], ["O", 0.7991, 0.2789, 0.9011], ["O", 0.806, 0.0283, 0.8586], ["Sm", 0.9802, 0.8253, 0.9341], ["O", 0.0649, 0.0571, 0.8076], ["O", 0.7741, 0.6794, 0.6934], ["Sm", 0.9271, 0.8299, 0.661], ["Sm", 0.7967, 0.2238, 0.8569], ["Sm", 0.3547, 0.6171, 0.7826], ["O", 0.0131, 0.0041, 0.961], ["O", 0.0966, 0.5689, 0.7119], ["O", 0.4727, 0.3809, 0.9049], ["O", 0.4979, 0.0024, 0.6376], ["O", 0.026, 0.0204, 0.637], ["O", 0.6545, 0.3273, 0.9594], ["Sm", 0.8106, 0.1895, 0.7835], ["Sm", 0.3299, 0.4979, 0.9337], ["Sm", 0.5002, 0.2637, 0.8272], ["O", 0.5048, 0.5005, 0.6404], ["O", 0.3504, 0.687, 0.6443], ["O", 0.4719, 0.6386, 0.9007], ["Sm", 0.6652, 0.4846, 0.6641], ["Ta", 0.0656, 0.5027, 0.8233], ["Sm", 0.1608, 0.6813, 0.6692], ["O", 0.2649, 0.1114, 0.6985], ["O", 0.886, 0.9412, 0.908], ["O", 0.6644, 0.467, 0.8358], ["O", 0.86, 0.6121, 0.9053], ["O", 0.3199, 0.9642, 0.8208], ["O", 0.3795, 0.1107, 0.7506], ["Sm", 0.4533, 0.5617, 0.8565], ["Ta", 0.3632, 0.1889, 0.8997], ["O", 0.7999, 0.1274, 0.6399], ["O", 0.5341, 0.7225, 0.6928], ["Sm", 0.997, 0.0158, 0.8675], ["O", 0.68, 0.0246, 0.6963], ["O", 0.4308, 0.1342, 0.8684], ["O", 0.8337, 0.7699, 0.8055], ["O", 0.1907, 0.3626, 0.6412], ["Ta", 0.8555, 0.0685, 0.7129], ["Sm", 0.6509, 0.1509, 0.9349], ["O", 0.2486, 0.5575, 0.8339], ["Sm", 0.664, 0.5603, 0.7929], ["O", 0.1169, 0.4848, 0.7835], ["O", 0.1209, 0.3837, 0.9106], ["O", 0.0585, 0.8521, 0.7601], ["Sm", 0.1713, 0.279, 0.8064], ["Sm", 0.6002, 0.9002, 0.6566], ["Sm", 0.2181, 0.9289, 0.7261], ["O", 0.9619, 0.0128, 0.6931], ["O", 0.0102, 0.5, 0.6429], ["O", 0.499, 0.6569, 0.7475], ["Sm", 0.0961, 0.8673, 0.8101], ["Sm", 0.6693, 0.5002, 0.9351], ["O", 0.7214, 0.8242, 0.6379], ["O", 0.3263, 0.1847, 0.6401], ["O", 0.331, 0.6656, 0.9593], ["O", 0.0526, 0.779, 0.6947], ["Sm", 0.3414, 0.2913, 0.7314], ["O", 0.6309, 0.0909, 0.7517], ["O", 0.0238, 0.644, 0.8161], ["O", 0.2672, 0.3736, 0.7657], ["O", 0.9501, 0.4626, 0.8579], ["O", 0.1596, 0.8405, 0.9593], ["O", 0.2193, 0.7556, 0.8961], ["O", 0.8585, 0.3759, 0.7538], ["O", 0.3771, 0.8172, 0.766], ["Sm", 0.4573, 0.0225, 0.7839], ["O", 0.1884, 0.3136, 0.962], ["O", 0.676, 0.3238, 0.64], ["O", 0.0264, 0.8507, 0.8556], ["O", 0.564, 0.3363, 0.7799], ["O", 0.1699, 0.8493, 0.6413], ["Sm", 0.1513, 0.183, 0.6665], ["O", 0.2299, 0.3613, 0.7031], ["Sm", 0.69, 0.8474, 0.8262], ["Sm", 0.3355, 0.8448, 0.9361], ["Sm", 0.6485, 0.2908, 0.7392], ["O", 0.5336, 0.9606, 0.9033], ["O", 0.816, 0.6818, 0.9614], ["Sm", 0.8499, 0.6347, 0.8587], ["O", 0.5147, 0.9804, 0.9637], ["O", 0.5219, 0.4621, 0.7078], ["O", 0.3971, 0.0986, 0.9282], ["O", 0.95, 0.1453, 0.7497], ["O", 0.9697, 0.2906, 0.8214], ["O", 0.6971, 0.7157, 0.8629], ["O", 0.8359, 0.6369, 0.638], ["Sm", 0.3652, 0.5208, 0.668], ["Sm", 0.5139, 0.8669, 0.7276], ["O", 0.5227, 0.63, 0.8095], ["Sm", 0.6504, 0.8489, 0.8937], ["Sm", 0.9179, 0.6045, 0.7232], ["O", 0.748, 0.8748, 0.7319], ["O", 0.3587, 0.8826, 0.698]]}, "structure_after_r2scan": {"lattice_angstrom": [[9.567, 5.524, 0.0], [-9.567, 5.524, 0.0], [0.0, 0.0, 46.75]], "sites_fractional": [["Ga", 0.0012, 0.5009, 0.6012], ["Ga", 0.1653, 0.8372, 0.6005], ["Ga", 0.0044, 0.0067, 0.5986], ["Ga", 0.1657, 0.3375, 0.6019], ["Ga", 0.3378, 0.6723, 0.6022], ["Ga", 0.3325, 0.1762, 0.6014], ["Ga", 0.4992, 0.5008, 0.5989], ["Ga", 0.6812, 0.8292, 0.5989], ["Ga", 0.5001, 0.0038, 0.5978], ["Ga", 0.668, 0.3288, 0.5991], ["Ga", 0.8311, 0.6578, 0.5981], ["Ga", 0.8277, 0.1569, 0.6001], ["N", 0.1698, 0.6706, 0.5879], ["N", 0.3306, 0.005, 0.5869], ["N", 0.1698, 0.1752, 0.586], ["N", 0.3321, 0.5041, 0.5871], ["N", 0.5076, 0.8348, 0.5879], ["N", 0.5019, 0.3343, 0.5865], ["N", 0.6671, 0.6605, 0.5846], ["N", 0.8371, 0.9998, 0.5847], ["N", 0.6672, 0.1648, 0.5848], ["N", 0.8356, 0.4948, 0.5853], ["N", 0.9979, 0.8327, 0.5866], ["N", 0.9967, 0.331, 0.5878], ["Ga", 0.1671, 0.667, 0.5455], ["Ga", 0.3324, 0.0012, 0.5449], ["Ga", 0.1676, 0.1686, 0.5447], ["Ga", 0.3325, 0.5004, 0.5452], ["Ga", 0.501, 0.8329, 0.5453], ["Ga", 0.5001, 0.3331, 0.5448], ["Ga", 0.6666, 0.6658, 0.5438], ["Ga", 0.8339, 0.0005, 0.544], ["Ga", 0.6674, 0.1669, 0.544], ["Ga", 0.8338, 0.4989, 0.5443], ["Ga", 0.9998, 0.8334, 0.5448], ["Ga", 0.9996, 0.3328, 0.5456], ["N", 0.0, 0.5, 0.5309], ["N", 0.1667, 0.8333, 0.5309], ["N", 0.0, 0.0, 0.5309], ["N", 0.1667, 0.3333, 0.5309], ["N", 0.3333, 0.6667, 0.5309], ["N", 0.3333, 0.1667, 0.5309], ["N", 0.5, 0.5, 0.5309], ["N", 0.6667, 0.8333, 0.5309], ["N", 0.5, 0.0, 0.5309], ["N", 0.6667, 0.3333, 0.5309], ["N", 0.8333, 0.6667, 0.5309], ["N", 0.8333, 0.1667, 0.5309], ["Ga", 0.0, 0.5, 0.4891], ["Ga", 0.1667, 0.8333, 0.4891], ["Ga", 0.0, 0.0, 0.4891], ["Ga", 0.1667, 0.3333, 0.4891], ["Ga", 0.3333, 0.6667, 0.4891], ["Ga", 0.3333, 0.1667, 0.4891], ["Ga", 0.5, 0.5, 0.4891], ["Ga", 0.6667, 0.8333, 0.4891], ["Ga", 0.5, 0.0, 0.4891], ["Ga", 0.6667, 0.3333, 0.4891], ["Ga", 0.8333, 0.6667, 0.4891], ["Ga", 0.8333, 0.1667, 0.4891], ["N", 0.1667, 0.6667, 0.4754], ["N", 0.3333, 1.0, 0.4754], ["N", 0.1667, 0.1667, 0.4754], ["N", 0.3333, 0.5, 0.4754], ["N", 0.5, 0.8333, 0.4754], ["N", 0.5, 0.3333, 0.4754], ["N", 0.6667, 0.6667, 0.4754], ["N", 0.8333, 1.0, 0.4754], ["N", 0.6667, 0.1667, 0.4754], ["N", 0.8333, 0.5, 0.4754], ["N", 0.0, 0.8333, 0.4754], ["N", 1.0, 0.3333, 0.4754], ["Ga", 0.1667, 0.6667, 0.4335], ["Ga", 0.3333, 1.0, 0.4335], ["Ga", 0.1667, 0.1667, 0.4335], ["Ga", 0.3333, 0.5, 0.4335], ["Ga", 0.5, 0.8333, 0.4335], ["Ga", 0.5, 0.3333, 0.4335], ["Ga", 0.6667, 0.6667, 0.4335], ["Ga", 0.8333, 1.0, 0.4335], ["Ga", 0.6667, 0.1667, 0.4335], ["Ga", 0.8333, 0.5, 0.4335], ["Ga", 0.0, 0.8333, 0.4335], ["Ga", 1.0, 0.3333, 0.4335], ["N", 0.0, 0.5, 0.4198], ["N", 0.1667, 0.8333, 0.4198], ["N", 0.0, 0.0, 0.4198], ["N", 0.1667, 0.3333, 0.4198], ["N", 0.3333, 0.6667, 0.4198], ["N", 0.3333, 0.1667, 0.4198], ["N", 0.5, 0.5, 0.4198], ["N", 0.6667, 0.8333, 0.4198], ["N", 0.5, 0.0, 0.4198], ["N", 0.6667, 0.3333, 0.4198], ["N", 0.8333, 0.6667, 0.4198], ["N", 0.8333, 0.1667, 0.4198], ["Ga", 0.0, 0.5, 0.3779], ["Ga", 0.1667, 0.8333, 0.3779], ["Ga", 0.0, 0.0, 0.3779], ["Ga", 0.1667, 0.3333, 0.3779], ["Ga", 0.3333, 0.6667, 0.3779], ["Ga", 0.3333, 0.1667, 0.3779], ["Ga", 0.5, 0.5, 0.3779], ["Ga", 0.6667, 0.8333, 0.3779], ["Ga", 0.5, 0.0, 0.3779], ["Ga", 0.6667, 0.3333, 0.3779], ["Ga", 0.8333, 0.6667, 0.3779], ["Ga", 0.8333, 0.1667, 0.3779], ["N", 0.1667, 0.6667, 0.3643], ["N", 0.3333, 1.0, 0.3643], ["N", 0.1667, 0.1667, 0.3643], ["N", 0.3333, 0.5, 0.3643], ["N", 0.5, 0.8333, 0.3643], ["N", 0.5, 0.3333, 0.3643], ["N", 0.6667, 0.6667, 0.3643], ["N", 0.8333, 1.0, 0.3643], ["N", 0.6667, 0.1667, 0.3643], ["N", 0.8333, 0.5, 0.3643], ["N", 0.0, 0.8333, 0.3643], ["N", 1.0, 0.3333, 0.3643], ["H", 0.3333, 1.0, 0.3424], ["H", 0.1667, 0.1667, 0.3424], ["H", 0.3333, 0.5, 0.3424], ["H", 0.5, 0.8333, 0.3424], ["H", 0.6667, 0.6667, 0.3424], ["H", 0.6667, 0.1667, 0.3424], ["H", 0.8333, 0.5, 0.3424], ["H", 0.0, 0.8333, 0.3424], ["H", 1.0, 0.3333, 0.3424], ["Ga", 0.0016, 0.4989, 0.9946], ["Ga", 0.1639, 0.8298, 0.9984], ["Ga", 0.0024, 0.9958, 0.9981], ["Ga", 0.164, 0.3286, 0.0008], ["Ga", 0.3305, 0.6607, 0.0014], ["Ga", 0.3327, 0.1649, 0.0069], ["Ga", 0.4975, 0.4991, 0.0001], ["Ga", 0.6675, 0.8321, 0.0075], ["Ga", 0.4997, 0.9962, 0.0015], ["Ga", 0.6711, 0.3345, 0.0007], ["Ga", 0.8339, 0.6667, 0.9983], ["Ga", 0.8314, 0.1628, 0.9996], ["N", 0.1647, 0.6643, 0.0131], ["N", 0.3318, 0.9969, 0.014], ["N", 0.1649, 0.1619, 0.0148], ["N", 0.3315, 0.495, 0.0147], ["N", 0.499, 0.8293, 0.0151], ["N", 0.5012, 0.333, 0.0139], ["N", 0.6663, 0.6639, 0.0141], ["N", 0.8365, 0.9984, 0.0141], ["N", 0.6661, 0.1648, 0.0141], ["N", 0.8377, 0.5023, 0.0127], ["N", 0.9994, 0.8305, 0.0134], ["N", 0.9972, 0.3319, 0.0128], ["Ga", 0.1646, 0.6654, 0.0546], ["Ga", 0.3323, 0.9976, 0.0561], ["Ga", 0.1648, 0.1661, 0.0563], ["Ga", 0.3329, 0.4992, 0.0558], ["Ga", 0.4983, 0.8324, 0.0567], ["Ga", 0.5017, 0.3346, 0.0561], ["Ga", 0.6674, 0.6648, 0.0561], ["Ga", 0.8359, 0.002, 0.056], ["Ga", 0.6673, 0.167, 0.0555], ["Ga", 0.8359, 0.5014, 0.0544], ["Ga", 0.9999, 0.8329, 0.0548], ["Ga", 0.9994, 0.3347, 0.0545], ["N", 0.0, 0.5, 0.0692], ["N", 0.1667, 0.8333, 0.0692], ["N", 0.0, 0.0, 0.0692], ["N", 0.1667, 0.3333, 0.0692], ["N", 0.3333, 0.6667, 0.0692], ["N", 0.3333, 0.1667, 0.0692], ["N", 0.5, 0.5, 0.0692], ["N", 0.6667, 0.8333, 0.0692], ["N", 0.5, 0.0, 0.0692], ["N", 0.6667, 0.3333, 0.0692], ["N", 0.8333, 0.6667, 0.0692], ["N", 0.8333, 0.1667, 0.0692], ["Ga", 0.0, 0.5, 0.1111], ["Ga", 0.1667, 0.8333, 0.1111], ["Ga", 0.0, 0.0, 0.1111], ["Ga", 0.1667, 0.3333, 0.1111], ["Ga", 0.3333, 0.6667, 0.1111], ["Ga", 0.3333, 0.1667, 0.1111], ["Ga", 0.5, 0.5, 0.1111], ["Ga", 0.6667, 0.8333, 0.1111], ["Ga", 0.5, 0.0, 0.1111], ["Ga", 0.6667, 0.3333, 0.1111], ["Ga", 0.8333, 0.6667, 0.1111], ["Ga", 0.8333, 0.1667, 0.1111], ["N", 0.1667, 0.6667, 0.1248], ["N", 0.3333, 1.0, 0.1248], ["N", 0.1667, 0.1667, 0.1248], ["N", 0.3333, 0.5, 0.1248], ["N", 0.5, 0.8333, 0.1248], ["N", 0.5, 0.3333, 0.1248], ["N", 0.6667, 0.6667, 0.1248], ["N", 0.8333, 1.0, 0.1248], ["N", 0.6667, 0.1667, 0.1248], ["N", 0.8333, 0.5, 0.1248], ["N", 0.0, 0.8333, 0.1248], ["N", 1.0, 0.3333, 0.1248], ["Ga", 0.1667, 0.6667, 0.1667], ["Ga", 0.3333, 1.0, 0.1667], ["Ga", 0.1667, 0.1667, 0.1667], ["Ga", 0.3333, 0.5, 0.1667], ["Ga", 0.5, 0.8333, 0.1667], ["Ga", 0.5, 0.3333, 0.1667], ["Ga", 0.6667, 0.6667, 0.1667], ["Ga", 0.8333, 1.0, 0.1667], ["Ga", 0.6667, 0.1667, 0.1667], ["Ga", 0.8333, 0.5, 0.1667], ["Ga", 0.0, 0.8333, 0.1667], ["Ga", 1.0, 0.3333, 0.1667], ["N", 0.0, 0.5, 0.1804], ["N", 0.1667, 0.8333, 0.1804], ["N", 0.0, 0.0, 0.1804], ["N", 0.1667, 0.3333, 0.1804], ["N", 0.3333, 0.6667, 0.1804], ["N", 0.3333, 0.1667, 0.1804], ["N", 0.5, 0.5, 0.1804], ["N", 0.6667, 0.8333, 0.1804], ["N", 0.5, 0.0, 0.1804], ["N", 0.6667, 0.3333, 0.1804], ["N", 0.8333, 0.6667, 0.1804], ["N", 0.8333, 0.1667, 0.1804], ["Ga", 0.0, 0.5, 0.2222], ["Ga", 0.1667, 0.8333, 0.2222], ["Ga", 0.0, 0.0, 0.2222], ["Ga", 0.1667, 0.3333, 0.2222], ["Ga", 0.3333, 0.6667, 0.2222], ["Ga", 0.3333, 0.1667, 0.2222], ["Ga", 0.5, 0.5, 0.2222], ["Ga", 0.6667, 0.8333, 0.2222], ["Ga", 0.5, 0.0, 0.2222], ["Ga", 0.6667, 0.3333, 0.2222], ["Ga", 0.8333, 0.6667, 0.2222], ["Ga", 0.8333, 0.1667, 0.2222], ["N", 0.1667, 0.6667, 0.2359], ["N", 0.3333, 1.0, 0.2359], ["N", 0.1667, 0.1667, 0.2359], ["N", 0.3333, 0.5, 0.2359], ["N", 0.5, 0.8333, 0.2359], ["N", 0.5, 0.3333, 0.2359], ["N", 0.6667, 0.6667, 0.2359], ["N", 0.8333, 1.0, 0.2359], ["N", 0.6667, 0.1667, 0.2359], ["N", 0.8333, 0.5, 0.2359], ["N", 0.0, 0.8333, 0.2359], ["N", 1.0, 0.3333, 0.2359], ["H", 0.3333, 1.0, 0.2577], ["H", 0.1667, 0.1667, 0.2577], ["H", 0.3333, 0.5, 0.2577], ["H", 0.5, 0.8333, 0.2577], ["H", 0.6667, 0.6667, 0.2577], ["H", 0.6667, 0.1667, 0.2577], ["H", 0.8333, 0.5, 0.2577], ["H", 0.0, 0.8333, 0.2577], ["H", 1.0, 0.3333, 0.2577], ["O", 0.5023, 0.5012, 0.9615], ["O", 0.6312, 0.1625, 0.8147], ["Sm", 0.9987, 0.4863, 0.9087], ["Sm", 0.8681, 0.8927, 0.7697], ["O", 0.9504, 0.2414, 0.6978], ["O", 0.7505, 0.6527, 0.7494], ["Sm", 0.3454, 0.0324, 0.6628], ["Ta", 0.6236, 0.6519, 0.7197], ["Sm", 0.3462, 0.8922, 0.867], ["Sm", 0.8476, 0.3103, 0.6629], ["Sm", 0.9892, 0.1671, 0.9333], ["O", 0.4556, 0.82, 0.8386], ["Sm", 0.0668, 0.3822, 0.7357], ["O", 0.7493, 0.3942, 0.698], ["O", 0.7041, 0.9458, 0.7903], ["O", 0.81, 0.1307, 0.9612], ["O", 0.0101, 0.4991, 0.9558], ["O", 0.1873, 0.0901, 0.8961], ["O", 0.3045, 0.2787, 0.8474], ["O", 0.823, 0.245, 0.9056], ["O", 0.7691, 0.9979, 0.8619], ["Sm", 0.9971, 0.8221, 0.9295], ["O", 0.0318, 0.0389, 0.8106], ["O", 0.7667, 0.6676, 0.6941], ["Sm", 0.926, 0.8246, 0.6604], ["Sm", 0.7336, 0.1847, 0.8613], ["Sm", 0.3202, 0.5869, 0.7857], ["O", 0.0104, 0.997, 0.9598], ["O", 0.082, 0.5569, 0.7113], ["O", 0.4469, 0.4141, 0.8993], ["O", 0.4887, 0.0031, 0.6368], ["O", 0.0234, 0.0257, 0.6372], ["O", 0.6746, 0.3384, 0.9619], ["Sm", 0.8059, 0.1845, 0.7848], ["Sm", 0.3194, 0.4802, 0.9349], ["Sm", 0.4625, 0.2267, 0.8168], ["O", 0.4966, 0.5033, 0.6381], ["O", 0.3501, 0.6911, 0.643], ["O", 0.4201, 0.6722, 0.9031], ["Sm", 0.6502, 0.4716, 0.6628], ["Ta", 0.0229, 0.4681, 0.8279], ["Sm", 0.1585, 0.6807, 0.6695], ["O", 0.2807, 0.1197, 0.705], ["O", 0.8892, 0.9432, 0.9081], ["O", 0.6339, 0.4382, 0.8293], ["O", 0.8447, 0.5896, 0.9037], ["O", 0.3065, 0.9701, 0.8244], ["O", 0.3697, 0.0714, 0.7663], ["Sm", 0.4047, 0.5369, 0.8636], ["Ta", 0.3755, 0.2204, 0.8898], ["O", 0.7931, 0.1199, 0.6386], ["O", 0.5258, 0.7185, 0.6939], ["Sm", 0.9985, 0.0229, 0.8657], ["O", 0.6741, 0.0389, 0.697], ["O", 0.4751, 0.1614, 0.8654], ["O", 0.8065, 0.7478, 0.8089], ["O", 0.1716, 0.3571, 0.6416], ["Ta", 0.8413, 0.0589, 0.7136], ["Sm", 0.6395, 0.1516, 0.9362], ["O", 0.2022, 0.511, 0.8386], ["Sm", 0.6242, 0.5498, 0.7898], ["O", 0.0608, 0.4283, 0.7888], ["O", 0.1294, 0.3731, 0.9052], ["O", 0.0372, 0.8316, 0.7616], ["Sm", 0.1435, 0.2652, 0.8133], ["Sm", 0.5953, 0.9015, 0.6565], ["Sm", 0.2235, 0.9228, 0.7323], ["O", 0.9427, 0.9943, 0.6946], ["O", 0.0074, 0.5043, 0.6411], ["O", 0.4879, 0.6156, 0.7517], ["Sm", 0.0822, 0.8556, 0.8101], ["Sm", 0.6567, 0.4861, 0.9338], ["O", 0.7171, 0.8202, 0.6372], ["O", 0.3228, 0.1946, 0.6412], ["O", 0.3375, 0.652, 0.9629], ["O", 0.0544, 0.7826, 0.6963], ["Sm", 0.3488, 0.3051, 0.7363], ["O", 0.6141, 0.0619, 0.7532], ["O", 0.0097, 0.6263, 0.8191], ["O", 0.2427, 0.356, 0.7715], ["O", 0.8946, 0.4333, 0.8593], ["O", 0.1681, 0.8367, 0.9595], ["O", 0.1739, 0.7438, 0.8987], ["O", 0.8371, 0.355, 0.752], ["O", 0.3333, 0.7738, 0.7637], ["Sm", 0.462, 0.9566, 0.7936], ["O", 0.1647, 0.3056, 0.9628], ["O", 0.6711, 0.3135, 0.6382], ["O", 0.9994, 0.8364, 0.8564], ["O", 0.537, 0.3483, 0.7666], ["O", 0.1591, 0.8502, 0.6408], ["Sm", 0.1356, 0.1825, 0.6703], ["O", 0.2295, 0.3695, 0.7064], ["Sm", 0.6595, 0.8241, 0.8293], ["Sm", 0.3307, 0.8068, 0.9352], ["Sm", 0.6244, 0.2515, 0.7354], ["O", 0.5297, 0.972, 0.9004], ["O", 0.8193, 0.6754, 0.9593], ["Sm", 0.8165, 0.6105, 0.856], ["O", 0.4927, 0.9741, 0.9633], ["O", 0.5127, 0.4636, 0.7048], ["O", 0.4532, 0.1949, 0.9225], ["O", 0.9305, 0.1268, 0.7505], ["O", 0.9317, 0.2547, 0.8293], ["O", 0.6472, 0.6878, 0.8692], ["O", 0.8262, 0.6281, 0.6366], ["Sm", 0.3585, 0.5186, 0.668], ["Sm", 0.499, 0.8538, 0.7286], ["O", 0.4758, 0.5925, 0.8157], ["Sm", 0.6532, 0.8508, 0.8998], ["Sm", 0.9041, 0.6, 0.7239], ["O", 0.7231, 0.8656, 0.7307], ["O", 0.3559, 0.8799, 0.6982]]}, "definitions": "The barrier for holes is the channel's valence edge less the insulator's, and that for electrons is the insulator's conduction edge less the channel's. By our own rule, the glass's valence edge passes over one filled level for every 20 anions, which in oxides usually puts it 0.2 to 0.7 eV under the highest, and with nitrogen can put it further. Its conduction edge passes over up to as many empty levels that are spread over fewer than ten atoms.", "run_times": ["r²SCAN and HSE06 on the channel's crystal in our DFT code (4 atoms): 11 s on 16 vCPUs (Intel Xeon).", "melt, quench and vibrations of the glass with PET-MAD, 6 runs (99 atoms): 918 to 1,088 s each on 4 vCPUs (Intel Xeon).", "r²SCAN relaxation of the glass in our DFT code, 6 runs (99 atoms): 231 to 822 s each on 16 vCPUs (AMD EPYC, Intel Xeon).", "levels of the glass in our DFT code, once with HSE06 and twice with dielectric-dependent PBE0, 6 runs (99 atoms): 225 to 542 s each on 16 vCPUs (AMD EPYC, Intel Xeon).", "melt and quench of the insulator on the channel with PET-MAD, 10 runs (281 atoms): 718 to 1,325 s each on 16 vCPUs (AMD EPYC, Intel Xeon).", "r²SCAN relaxation of the stack in our DFT code, 10 runs (371 atoms): 453 to 1,570 s each on 16 vCPUs (AMD EPYC, Intel Xeon)."]}